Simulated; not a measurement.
{"material": "Cu(001) on SnO₂(110) (rutile structure)", "family": "metal films on oxides and halides", "design": {"metal": "Cu(001)", "substrate": "SnO2(110)"}, "interface": "Cu(001) on SnO₂(110) (rutile structure)", "metal_structure": "fcc", "model": "A clean film on a clean face, at 0 K. It is strained to a common cell with at least six of its atoms to a layer, and never to a smaller one or a multiple of that, even where the two lattices match, so it usually meets the face at many different sites. The work of adhesion is the work to part them, or twice the metal's surface energy if that is less. The contact angle follows from it by the Young–Dupré equation.", "method": "r²SCAN+rVV10 with PAW at 450 eV, in the DFT code. The learned potential PET-MAD searched for the face's reconstruction and the film's placing, and DFT relaxed the lowest that it found, with the ceramic's lower half held and the film's outer layers rigid. There is no dipole correction. Each material's crystal and surface energy, and an insulator's band edges, were calculated once beforehand, and aren't among this design's timed runs.", "check_against_measurements": {"summary": "The work of adhesion was compared with published wetting, mostly read at second hand (Harding 1970, Ogino 1973, Li 1992, Gladkikh 2015, and others). Nearly all is of liquid drops, whose works were divided by 0.78, the median ratio of the liquids' measured tensions to the calculated surface energies. On 46 pairs, changes were 0.73 J/m² off, against 0.84 for predicting none, but changes of substrate alone were no better than predicting none, and Fe, Co and Ni on silica came out about 1 J/m² too low. So the least change is supported only for a change of metal. A single contact angle, fitted to all pairs, does better, at 0.60. Pairs that reacted in the laboratory were left out, though some are allowed here, such as Ti on MgO. The angle was not scored, and the height and the barrier are unchecked. Three pairs that were found later, on Y₂O₃ and BaTiO₃, were missed by 0.4 to 0.6 J/m², and leave those figures nearly as they are. Only 16 of the listed crystals were compared, so the rest are unchecked, as are films of Sb, Bi and compounds.", "properties": {"work of adhesion": {"bar": "missed, with an error in a change of 0.73 J/m² where at most 0.45 was allowed, and 73% of signs right where 80% were needed", "least_change_taken_as_resolved": "0.8 J/m²"}}, "failed": {"a work of adhesion's change between two substrates": "an error in a change of 0.68 J/m², against a bar of 0.45 and 0.60 for predicting no change"}}, "warnings": ["A barrier below about 1 eV may be no barrier at all, since r²SCAN's Fermi level stops near its own conduction edge, which lies up to 0.8 eV below HSE06's."], "caution": "Some of these results are doubtful; see the notes after them.", "work_of_adhesion_J_per_m2": 1.78, "work_to_part_J_per_m2": 1.78, "work_to_part_before_sides_relax_J_per_m2": 2.53, "work_to_part_by_PET_MAD_J_per_m2": 1.3, "given_back_as_sides_relax_J_per_m2": {"film": 0.08, "ceramic": 0.66}, "contact_angle_degrees": 97, "metal_surface_energy_J_per_m2": 2.02, "ceramic_surface_energy_mean_of_both_faces_J_per_m2": 1.61, "first_layer_above_highest_ceramic_atom_angstrom": 1.48, "first_layer_to_nearest_ceramic_atom": {"Cu–O": {"least_angstrom": 1.92, "mean_angstrom": 2.43, "film_atoms": 13, "film_atoms_near_the_least": 7, "near_means_within_angstrom": 0.35}, "Cu–Sn": {"least_angstrom": 2.71, "mean_angstrom": 3.09, "film_atoms": 13, "film_atoms_near_the_least": 5, "near_means_within_angstrom": 0.35}}, "in_the_top_angstrom_of_a_cell_of_the_bare_face": "1 O", "area_angstrom2": 85.8, "film_principal_strains": [0.0455, -0.0038], "angle_as_laid_between_film_shortest_in_plane_bond_and_face_shortest_repeat_degrees": 11.9, "k_mesh": [3, 3, 1], "electron_barrier_with_HSE06_edges_eV": -0.11, "ceramic_HSE06_gap_on_its_mesh_eV": 2.92, "barrier_range_over_the_middle_atoms_eV": 1.37, "barrier_definition": "The bulk's HSE06 conduction edge, lined up on the electrostatic potential at the slab's middle atoms, less the slab's r²SCAN+rVV10 Fermi level. The range is the span of those atoms' line-ups. That span is between single sites of a thin, relaxed slab, and isn't the mean's error. In 173 test designs the innermost atoms alone moved the mean by at most about 0.25 eV.", "bulk_HSE06_and_r2SCAN_edges_seconds_on_16_CPUs": 33, "structure_relaxed_by_PET_MAD": {"cell_angstrom": [[-6.712, 6.395, 0.0], [-6.712, -6.395, 0.0], [0.0, 0.0, 27.145]], "elements": ["O", "O", "O", "O", "Sn", "Sn", "Sn", "Sn", "Sn", "Sn", "Sn", "Sn", "O", "O", "O", "O", "O", "O", "O", "O", "O", "O", "O", "O", "O", "O", "O", "O", "Sn", "Sn", "Sn", "Sn", "Sn", "Sn", "Sn", "Sn", "O", "O", "O", "O", "O", "O", "O", "O", "O", "O", "O", "O", "O", "O", "O", "O", "Sn", "Sn", "Sn", "Sn", "Sn", "Sn", "Sn", "Sn", "O", "O", "O", "O", "O", "O", "O", "O", "O", "O", "O", "O", "Cu", "Cu", "Cu", "Cu", "Cu", "Cu", "Cu", "Cu", "Cu", "Cu", "Cu", "Cu", "Cu", "Cu", "Cu", "Cu", "Cu", "Cu", "Cu", "Cu", "Cu", "Cu", "Cu", "Cu", "Cu", "Cu", "Cu", "Cu", "Cu", "Cu", "Cu", "Cu", "Cu", "Cu", "Cu", "Cu", "Cu", "Cu", "Cu", "Cu", "Cu", "Cu", "Cu", "Cu", "Cu", "Cu", "Cu", "Cu", "Cu", "Cu", "Cu", "Cu"], "positions_angstrom": [[-3.357, 3.197, 5.5], [-3.357, 0.0, 5.5], [-10.069, 0.0, 5.5], [-3.357, -3.197, 5.5], [-6.712, -3.198, 6.886], [-0.0, -0.0, 6.886], [-6.712, -0.0, 6.886], [-6.712, 3.197, 6.886], [-10.068, -1.599, 6.672], [-3.356, 1.599, 6.672], [-10.068, 1.599, 6.672], [-3.356, -1.599, 6.672], [-5.468, 4.796, 6.657], [-5.468, 1.598, 6.657], [-5.468, -4.796, 6.657], [-5.468, -1.599, 6.657], [-7.956, -1.599, 6.657], [-7.956, -4.796, 6.657], [-7.956, 1.598, 6.657], [-7.956, 4.796, 6.657], [-10.067, -3.198, 8.12], [-3.355, -0.0, 8.12], [-10.067, -0.0, 8.12], [-10.067, 3.197, 8.12], [-6.712, -3.197, 8.879], [-0.0, -0.0, 8.879], [-6.712, 0.0, 8.879], [-6.712, 3.197, 8.879], [-3.356, 3.197, 10.178], [-3.356, 0.0, 10.178], [-10.068, -0.0, 10.178], [-3.356, -3.197, 10.178], [-6.712, -1.599, 10.178], [-6.712, -4.796, 10.178], [-6.712, 1.599, 10.178], [-6.712, 4.796, 10.178], [-8.764, -1.599, 10.178], [-2.052, 1.599, 10.178], [-8.764, 1.599, 10.178], [-2.052, -1.599, 10.178], [-11.371, -1.599, 10.178], [-4.66, 1.599, 10.178], [-11.371, 1.599, 10.178], [-4.66, -1.599, 10.178], [-6.708, -3.198, 11.512], [-0.004, -0.032, 11.56], [-6.726, 0.024, 11.548], [-6.717, 3.204, 11.493], [-3.425, 3.211, 12.223], [-3.312, -0.012, 12.226], [-10.065, -0.008, 12.229], [-3.257, -3.189, 12.216], [-6.684, -3.186, 13.602], [0.011, 0.038, 13.669], [-6.713, -0.026, 13.662], [-6.69, 3.189, 13.494], [-10.066, -1.603, 13.512], [-3.345, 1.6, 13.465], [-10.052, 1.605, 13.478], [-3.337, -1.604, 13.501], [-5.4, 4.765, 13.711], [-5.395, 1.607, 13.588], [-5.366, -4.774, 13.465], [-5.363, -1.59, 13.455], [-8.044, -1.628, 13.487], [-8.029, -4.762, 13.491], [-8.006, 1.64, 13.684], [-7.996, 4.76, 13.749], [-3.448, 3.143, 14.862], [-3.284, 0.031, 14.852], [-10.068, 0.013, 14.843], [-3.349, -3.198, 14.829], [-12.303, -1.391, 16.289], [-14.722, -2.061, 16.289], [-7.437, 1.925, 16.301], [-10.167, 1.459, 16.477], [-12.864, 0.991, 16.281], [-15.278, 0.418, 16.3], [-17.984, -0.006, 16.358], [-10.754, 3.892, 16.49], [-13.251, 3.439, 16.321], [-15.678, 2.988, 16.395], [-11.691, -3.82, 16.264], [-13.689, 5.9, 16.328], [-9.528, -0.937, 16.491], [-10.662, -2.444, 18.099], [-13.21, -2.949, 18.054], [-5.962, 1.011, 18.077], [-8.523, 0.52, 18.129], [-11.23, -0.008, 18.109], [-13.787, -0.502, 18.074], [-16.328, -0.993, 18.1], [-9.06, 2.948, 18.102], [-11.749, 2.427, 18.123], [-14.291, 1.951, 18.092], [-16.845, 1.482, 18.084], [-12.211, 4.923, 18.12], [-14.753, 4.436, 18.124], [-12.201, -1.474, 19.865], [-14.782, -1.965, 19.865], [-7.554, 1.97, 19.865], [-10.136, 1.478, 19.865], [-12.717, 0.986, 19.865], [-15.298, 0.494, 19.865], [-17.88, 0.002, 19.865], [-10.652, 3.938, 19.865], [-13.233, 3.446, 19.865], [-15.815, 2.954, 19.865], [-11.684, -3.933, 19.865], [-13.75, 5.905, 19.865], [-9.619, -0.982, 19.865], [-10.652, -2.457, 21.645], [-13.233, -2.949, 21.645], [-6.005, 0.986, 21.645], [-8.587, 0.494, 21.645], [-11.168, 0.002, 21.645], [-13.75, -0.49, 21.645], [-16.331, -0.982, 21.645], [-9.103, 2.954, 21.645], [-11.684, 2.462, 21.645], [-14.266, 1.97, 21.645], [-16.847, 1.478, 21.645], [-12.201, 4.921, 21.645], [-14.782, 4.429, 21.645]]}, "structure_relaxed_by_DFT": {"cell_angstrom": [[-6.712, 6.395, 0.0], [-6.712, -6.395, 0.0], [0.0, 0.0, 27.145]], "elements": ["O", "O", "O", "O", "Sn", "Sn", "Sn", "Sn", "Sn", "Sn", "Sn", "Sn", "O", "O", "O", "O", "O", "O", "O", "O", "O", "O", "O", "O", "O", "O", "O", "O", "Sn", "Sn", "Sn", "Sn", "Sn", "Sn", "Sn", "Sn", "O", "O", "O", "O", "O", "O", "O", "O", "O", "O", "O", "O", "O", "O", "O", "O", "Sn", "Sn", "Sn", "Sn", "Sn", "Sn", "Sn", "Sn", "O", "O", "O", "O", "O", "O", "O", "O", "O", "O", "O", "O", "Cu", "Cu", "Cu", "Cu", "Cu", "Cu", "Cu", "Cu", "Cu", "Cu", "Cu", "Cu", "Cu", "Cu", "Cu", "Cu", "Cu", "Cu", "Cu", "Cu", "Cu", "Cu", "Cu", "Cu", "Cu", "Cu", "Cu", "Cu", "Cu", "Cu", "Cu", "Cu", "Cu", "Cu", "Cu", "Cu", "Cu", "Cu", "Cu", "Cu", "Cu", "Cu", "Cu", "Cu", "Cu", "Cu", "Cu", "Cu", "Cu", "Cu", "Cu", "Cu"], "positions_angstrom": [[-3.357, 3.197, 5.5], [-3.357, 0.0, 5.5], [-10.069, 0.0, 5.5], [-3.357, -3.197, 5.5], [-6.712, -3.198, 6.886], [-0.0, -0.0, 6.886], [-6.712, -0.0, 6.886], [-6.712, 3.197, 6.886], [-10.068, -1.599, 6.672], [-3.356, 1.599, 6.672], [-10.068, 1.599, 6.672], [-3.356, -1.599, 6.672], [-5.468, 4.796, 6.657], [-5.468, 1.598, 6.657], [-5.468, -4.796, 6.657], [-5.468, -1.599, 6.657], [-7.956, -1.599, 6.657], [-7.956, -4.796, 6.657], [-7.956, 1.598, 6.657], [-7.956, 4.796, 6.657], [-10.067, -3.198, 8.12], [-3.355, -0.0, 8.12], [-10.067, -0.0, 8.12], [-10.067, 3.197, 8.12], [-6.712, -3.197, 8.879], [-0.0, 0.0, 8.879], [-6.712, 0.0, 8.879], [-6.712, 3.197, 8.879], [-3.356, 3.197, 10.178], [-3.356, 0.0, 10.178], [-10.068, 0.0, 10.178], [-3.356, -3.197, 10.178], [-6.712, -1.599, 10.178], [-6.712, -4.796, 10.178], [-6.712, 1.599, 10.178], [-6.712, 4.796, 10.178], [-8.764, -1.599, 10.178], [-2.052, 1.599, 10.178], [-8.764, 1.599, 10.178], [-2.052, -1.599, 10.178], [-11.371, -1.599, 10.178], [-4.66, 1.599, 10.178], [-11.371, 1.599, 10.178], [-4.66, -1.599, 10.178], [-6.706, -3.201, 11.502], [0.004, -0.017, 11.516], [-6.722, 0.009, 11.509], [-6.711, 3.208, 11.508], [-3.402, 3.214, 12.206], [-3.327, -0.014, 12.203], [-10.094, -0.013, 12.207], [-3.31, -3.189, 12.197], [-6.704, -3.187, 13.616], [-0.005, 0.028, 13.609], [-6.717, -0.018, 13.626], [-6.706, 3.18, 13.573], [-10.076, -1.6, 13.499], [-3.357, 1.597, 13.444], [-10.063, 1.601, 13.447], [-3.349, -1.6, 13.484], [-5.403, 4.793, 13.678], [-5.392, 1.592, 13.522], [-5.381, -4.793, 13.513], [-5.372, -1.592, 13.469], [-8.056, -1.612, 13.489], [-8.04, -4.783, 13.483], [-8.031, 1.605, 13.565], [-8.019, 4.789, 13.651], [-3.446, 3.143, 14.826], [-3.296, 0.031, 14.821], [-10.073, 0.028, 14.828], [-3.321, -3.205, 14.803], [-12.335, -1.382, 16.242], [-14.718, -2.083, 16.25], [-7.386, 1.93, 16.234], [-10.158, 1.46, 16.421], [-12.852, 1.018, 16.256], [-15.266, 0.389, 16.241], [-17.985, 0.012, 16.326], [-10.754, 3.897, 16.44], [-13.252, 3.453, 16.306], [-15.687, 2.978, 16.361], [-11.679, -3.789, 16.219], [-13.704, 5.894, 16.295], [-9.54, -0.947, 16.451], [-10.662, -2.446, 18.042], [-13.206, -2.951, 18.007], [-5.96, 1.006, 18.032], [-8.519, 0.527, 18.059], [-11.234, -0.011, 18.043], [-13.793, -0.495, 18.018], [-16.329, -0.992, 18.032], [-9.059, 2.948, 18.042], [-11.736, 2.43, 18.071], [-14.297, 1.954, 18.047], [-16.844, 1.481, 18.012], [-12.205, 4.925, 18.073], [-14.763, 4.438, 18.079], [-12.2, -1.474, 19.788], [-14.782, -1.966, 19.788], [-7.554, 1.97, 19.788], [-10.135, 1.478, 19.788], [-12.717, 0.986, 19.788], [-15.298, 0.494, 19.788], [-17.88, 0.002, 19.788], [-10.652, 3.937, 19.788], [-13.233, 3.446, 19.788], [-15.814, 2.954, 19.788], [-11.684, -3.933, 19.788], [-13.749, 5.905, 19.788], [-9.619, -0.982, 19.788], [-10.652, -2.458, 21.569], [-13.233, -2.949, 21.569], [-6.005, 0.986, 21.569], [-8.586, 0.494, 21.569], [-11.168, 0.002, 21.569], [-13.749, -0.49, 21.569], [-16.331, -0.982, 21.569], [-9.103, 2.954, 21.569], [-11.684, 2.462, 21.569], [-14.266, 1.97, 21.569], [-16.847, 1.478, 21.569], [-12.2, 4.921, 21.569], [-14.782, 4.429, 21.569]]}, "notes_on_the_results": {"known_limit": "The size of a negative barrier is unsure. Such a value says only that this method finds no barrier, with r²SCAN+rVV10's Fermi level above even HSE06's bulk conduction edge. Electrons can then enter the ceramic and bend its bands over 1 to 3 nm, so the value depends on the depth at which it's read, which here is the middle of a thin slab. On TiO₂ and titanates, and less so on NaTaO₃ and WO₃, a negative value may come more from the line-up than from bending, as it depends on which atoms place the edge. Which atoms place the edge correctly wasn't established."}, "run_times": ["search of a film's placings with PET-MAD (124 atoms): 112 s on 16 vCPUs (AMD EPYC).", "r²SCAN+rVV10 relaxation of a slab, 5 runs (52 to 124 atoms): 35 to 303 s each on 16 vCPUs (AMD EPYC).", "r²SCAN+rVV10 levels of a slab (124 atoms): 129 s on 16 vCPUs (AMD EPYC)."]}